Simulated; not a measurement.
{"formula": "NaBiP4O12", "space_group": "P2_1/c", "property": "refractive index and optical absorption", "method": {"name": "r²SCAN by independent particles, moved to HSE06's gap, without excitons, local fields, phonons or spin–orbit coupling", "program": "dft", "known_error": "In our tests on 54 crystals with direct gaps over 1.2 eV, it missed the refractive index measured below the gap by 3% on average, while Abbe numbers were about a quarter too high, and absorption near the edge was often only half the measured."}, "notes": ["If p, d or f levels of Bi form a band edge, spin–orbit coupling mixes them, which can brighten a weak or forbidden transition, though not one that parity forbids, and can shrink the spread between polarisations.", "The onsets share the error of HSE06's gap. In our tests on 56 compounds of Tl, Pb or Bi, HSE06 without spin–orbit coupling missed the measured gap by 0.5 eV on average, and was usually too wide.", "The remaining notes are on the crystal's structure and ground state.", "With spin–orbit coupling a gap in r²SCAN is usually too narrow, so it needn't be nearer the real one than the gap without."], "caution": "Some of these results are doubtful; see the notes after them.", "values": {"refractive_index_at_long_wavelengths": 1.68, "electronic_permittivity": 2.83, "refractive_index_at_589_nm": 1.7, "refractive_index_at_589_nm_by_polarisation": {"along b": 1.68, "at 4° from a": 1.7, "nearly perpendicular to the ab plane": 1.73}, "birefringence_at_long_wavelengths": 0.043, "birefringence_at_589_nm": 0.046, "abbe_number": 52, "onset_of_direct_absorption_at_1_per_μm_eV": 6.41, "onset_above_band_gap_eV": 0.14, "onset_of_direct_absorption_at_10_per_μm_eV": 6.59, "direct_absorption_at_589_nm_per_μm": 0, "efficiency_of_an_ideal_solar_cell_0.5_μm_thick_by_direct_absorption_percent": 0.0}, "structure": {"cell": {"a": 7.198, "b": 13.114, "c": 12.194, "beta": 125.76}, "sites": [["Na", "4e", 0.0656, 0.2209, 0.0637], ["Bi", "4e", 0.4634, 0.2171, 0.976], ["P", "4e", 0.0073, 0.6014, 0.2595], ["P", "4e", 0.1156, 0.6142, 0.7363], ["P", "4e", 0.3418, 0.6299, 0.1961], ["P", "4e", 0.4253, 0.0883, 0.6978], ["O", "4e", 0.0741, 0.5127, 0.7895], ["O", "4e", 0.0905, 0.1452, 0.8989], ["O", "4e", 0.0978, 0.6267, 0.171], ["O", "4e", 0.192, 0.6066, 0.4081], ["O", "4e", 0.2001, 0.1655, 0.2898], ["O", "4e", 0.2122, 0.689, 0.8486], ["O", "4e", 0.302, 0.5797, 0.7122], ["O", "4e", 0.3186, 0.7134, 0.1055], ["O", "4e", 0.336, 0.1601, 0.5825], ["O", "4e", 0.3483, 0.524, 0.1334], ["O", "4e", 0.3577, 0.1057, 0.791], ["O", "4e", 0.4712, 0.1337, 0.1565]], "relaxed_in": "r²SCAN", "starting_structure": "a calculated one from the Materials Project"}, "ground_state": {"method": "r²SCAN", "program": "dft", "energy_above_hull_meV_per_atom": 0, "magnetic_order": "none"}, "notes_on_the_results": {"notes": ["Every transition is moved up by 0.91 eV, which makes the least direct gap 6.30 eV, as in HSE06. The band gap in HSE06 is 6.27 eV, and without phonons nothing is absorbed between the two.", "The transition across r²SCAN's least direct gap, at Γ, is forbidden or nearly so: its Kane energy 2|p|²/m is under 0.01 eV. The first transition at that point whose mean Kane energy is 1 eV or more lies 0.32 eV higher.", "Some polarisation reaches 1 per μm at 6.37 eV, and at 6.59 eV all of them do, a spread of 0.21 eV. The first polarisation lies nearly perpendicular to the bc plane and the last at 6° from c, 76° apart.", "Up to 13 eV, the mean ε₂, smoothed by 0.1 eV, has peaks of 3.0 at 7.8 eV, 2.1 at 8.9 eV and 3.3 at 11.7 eV.", "Spin–orbit coupling, which is left out, narrows the least direct gap by 0.92 eV, and may move the onsets by as much.", "The remaining notes are on the crystal's structure and ground state.", "The ground state's band edges weren't searched for again with spin–orbit coupling, so its gap with that may be too wide.", "Without spin–orbit coupling, a wide gap in r²SCAN of an oxide of Bi is typically within about 10% of the measured edge of absorption."]}, "run_times": {"this_property": ["HSE06 single point with band energies (72 atoms, 6 k-points, bands at 6 k-points): 51 s on 32 vCPUs (AMD EPYC).", "r²SCAN single point with independent-particle optics (72 atoms, 24 k-points, 436 bands, k·p interpolation between the k-points): 98 s on 16 vCPUs (AMD EPYC).", "r²SCAN single point with independent-particle optics (72 atoms, 24 k-points, 1 k-point for the optics, 130 empty bands): 49 s on 16 vCPUs (AMD EPYC).", "Together these used 66 vCPU-minutes."]}}